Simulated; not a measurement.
{"formula": "Mg3Cu8Ga", "space_group": "R3m", "property": "Bader charges", "method": {"name": "r²SCAN, with Bader's analysis of the density", "program": "our DFT code", "known_error": "In our tests on over 100 crystals, our DFT code's and VASP's mean charges of an element differed by 0.01 e in the median, and by about 0.3 e at most, in perchlorates, where our DFT code's match a calculation with all the electrons."}, "notes": ["Sites are numbered by element in the order of the structure's list, and are given only where an element's atoms differ by 0.05 e or more.", "A Bader charge is not an oxidation state: in a salt it's usually smaller, and in an alloy it also counts how the atoms share the space.", "Our own script averages the atoms' charges, and gives any maximum of the density on a bond between two like atoms of a non-metal or metalloid to those atoms.", "Electrons between the atoms, as in an electride, count as an atom's unless the density has a maximum there."], "values": {"mean_charges_e": {"Mg": 1.58, "Cu": -0.58, "Ga": -0.1}, "charges_of_unlike_sites_e": {"Cu1": -0.38, "Cu2": -0.77, "Cu3": -0.63, "Cu4": -0.53}, "mean_basin_volumes_Å3": {"Mg": 6.0, "Cu": 16.1, "Ga": 18.0}}, "structure": {"cell": {"a": 4.878, "c": 23.977}, "sites": [["Mg", "3a", 0, 0, 0], ["Mg", "3a", 0, 0, 0.1266], ["Mg", "3a", 0, 0, 0.5042], ["Cu", "3a", 0, 0, 0.3143], ["Cu", "3a", 0, 0, 0.8144], ["Cu", "9b", 0.1669, 0.8331, 0.3973], ["Cu", "9b", 0.1666, 0.8334, 0.898], ["Ga", "3a", 0, 0, 0.6275]], "relaxed_in": "r²SCAN", "starting_structure": "a calculated one from the Alexandria database"}, "ground_state": {"method": "r²SCAN", "program": "our DFT code", "energy_above_hull_meV_per_atom": 46, "magnetic_order": "none"}, "run_times": {"this_property": ["Our DFT code, r²SCAN single point with Bader charges (12 atoms, 500 k-points): 49 s on 4 vCPUs (AMD EPYC)."]}}